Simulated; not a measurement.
{"formula": "InSb", "space_group": "P6_3mc", "property": "Seebeck coefficient against doping and temperature", "of": {"carriers": "electrons"}, "method": {"name": "Boltzmann equation at a constant relaxation time, on r²SCAN's bands with spin–orbit coupling and without rVV10", "program": "The DFT code and BoltzTraP2 26.3.1", "known_error": "In our tests on six undoped semimetals at 300 K, it had the wrong sign in four, and missed the measured coefficients by 9 to 177 μV/K. In later tests with the DFT code on ScAs and WSi₂, whose bands overlap by over 1 eV, it had the right signs, and missed their small coefficients by up to 7 μV/K. In our tests on 18 doped crystals with gaps under 1 eV in r²SCAN, it missed 76 measured coefficients by 24 μV/K in the median, and nine in ten by under 100."}, "notes": ["BoltzTraP2 interpolated the bands from 61 k-points that symmetry leaves distinct, and misses further points near the edges by about 5 meV.", "The undoped values hang on the gap, and the coefficient above all on the assumption that electrons and holes have the same relaxation time.", "Each mass is that of one parabolic band with as many electrons and the same conductivity or Seebeck coefficient. Those are of the electrons alone, and count the undoped crystal's own among them.", "The values without an axis are for grains of all orientations side by side.", "While one sign of carrier conducts, the coefficient depends on how the relaxation time changes with energy, and not on its length. The second set of values has scattering in proportion to the density of states, which in doped crystals missed measurements by more, nearly always falling short, and sometimes had the wrong sign.", "Doping only moves the Fermi level in the static crystal's bands, which is crude at 10²¹ per cm³. Phonon drag and polarons are left out, and whether the crystal can be so doped or so heated isn't calculated.", "The remaining notes are on the crystal's structure and ground state.", "A real form can lie above another if it is made at high pressure or temperature. DFT can also misrank two forms, as r²SCAN puts rutile above anatase, and hcp Co above bcc.", "With spin–orbit coupling a gap in r²SCAN+rVV10 is usually too narrow, so it needn't be nearer the real one than the gap without."], "caution": "Some of these results are doubtful; see the notes after them.", "values": {"net_doping_per_cm3": [1e+18, 1e+19, 1e+20, 1e+21], "seebeck_coefficient_microvolt_per_K": {"300 K": [-72, -49, null, null], "600 K": [-96, -102, null, null], "900 K": [-111, -146, null, null]}, "seebeck_coefficient_with_scattering_by_density_of_states_microvolt_per_K": {"300 K": [-15, 47, null, null], "600 K": [-29, 36, null, null], "900 K": [-24, 15, null, null]}, "seebeck_coefficient_by_axis_microvolt_per_K": {"a": {"300 K": [-66, -61, null, null], "600 K": [-93, -117, null, null], "900 K": [-121, -161, null, null]}, "c": {"300 K": [-85, -25, null, null], "600 K": [-104, -68, null, null], "900 K": [-87, -106, null, null]}}, "conductivity_over_relaxation_time_1e18_per_ohm_m_s": {"300 K": [0.78, 3.4, null, null], "600 K": [1.1, 3.2, null, null], "900 K": [1.8, 3.1, null, null]}, "conductivity_over_relaxation_time_by_axis_1e18_per_ohm_m_s": {"a": {"300 K": [0.82, 3.5, null, null], "600 K": [1.1, 3.4, null, null], "900 K": [1.9, 3.4, null, null]}, "c": {"300 K": [0.72, 3.3, null, null], "600 K": [1.0, 2.9, null, null], "900 K": [1.6, 2.6, null, null]}}, "undoped_seebeck_coefficient_microvolt_per_K": {"300 K": -78, "600 K": -82, "900 K": -101}, "undoped_seebeck_coefficient_with_scattering_by_density_of_states_microvolt_per_K": {"300 K": -67, "600 K": -43, "900 K": -30}, "undoped_seebeck_coefficient_by_axis_microvolt_per_K": {"a": {"300 K": -72, "600 K": -76, "900 K": -110}, "c": {"300 K": -94, "600 K": -96, "900 K": -80}}, "undoped_conductivity_over_relaxation_time_1e18_per_ohm_m_s": {"300 K": 0.31, "600 K": 0.89, "900 K": 1.7}, "undoped_conductivity_over_relaxation_time_by_axis_1e18_per_ohm_m_s": {"a": {"300 K": 0.34, "600 K": 0.92, "900 K": 1.8}, "c": {"300 K": 0.25, "600 K": 0.82, "900 K": 1.5}}, "undoped_carriers_of_each_sign_per_cm3": {"300 K": 2.8e+17, "600 K": 1.3e+18, "900 K": 4e+18}, "fermi_level_above_the_conduction_band_bottom_eV": {"300 K": [0.14, 0.36, null, null], "600 K": [0.15, 0.32, null, null], "900 K": [0.18, 0.27, null, null]}, "conductivity_mass_in_electron_masses": {"300 K": [0.037, 0.083, null, null], "600 K": [0.05, 0.088, null, null], "900 K": [0.079, 0.1, null, null]}, "seebeck_mass_in_electron_masses": {"300 K": [0.026, 0.077, null, null], "600 K": [0.035, 0.086, null, null], "900 K": [0.071, 0.11, null, null]}, "highest_power_factor_over_relaxation_time_1e10_W_per_m_K2_s": {"300 K": 2.3, "600 K": 7.9, "900 K": 18}, "doping_at_that_power_factor_per_cm3": {"300 K": 4e+19, "600 K": 5e+19, "900 K": 7e+19}, "seebeck_coefficient_at_that_power_factor_microvolt_per_K": {"300 K": -48, "600 K": -87, "900 K": -124}, "with_a_coefficient_of_at_least_100_microvolt_per_K": {"highest_power_factor_over_relaxation_time_1e10_W_per_m_K2_s": {"600 K": 6.3}, "doping_at_that_power_factor_per_cm3": {"600 K": 3e+19}, "seebeck_coefficient_at_that_power_factor_microvolt_per_K": {"600 K": -100}}, "gap_of_these_bands_eV": 0.0}, "structure": {"cell": {"a": 4.597, "c": 7.575}, "sites": [["In", "2b", "1/3", "2/3", 0], ["Sb", "2b", "1/3", "2/3", 0.3737]], "relaxed_in": "r²SCAN+rVV10", "starting_structure": "a calculated one from the Materials Project"}, "ground_state": {"method": "r²SCAN+rVV10", "program": "dft", "energy_above_hull_meV_per_atom": 9, "magnetic_order": "none"}, "notes_on_the_results": {"notes": ["The undoped crystal's own electrons and holes change the coefficient by 10 μV/K or more up to 10¹⁸ per cm³ at 600 K and up to 10¹⁹ at 900 K, and the second set's often at heavier doping and lower temperature too. Those values hang on the gap, and on giving electrons and holes the same relaxation time. r²SCAN can close a real gap. HSE06 gives these bands a gap of 0.12 eV.", "The bands have next to no gap or overlap, against a gap of 0.14 eV without spin–orbit coupling. A narrow gap or an overlap can change much with the method, and these results with it.", "Within 0.3 eV of their bottom, the conduction bands have minima at Γ (one valley).", "A null Seebeck coefficient at one doping is where the Fermi level would lie over 0.5 eV beyond the gap, which wasn't calculated.", "The highest power factor is sought among the dopings of 10¹⁷ to 10²¹ per cm³ that give the coefficient the carriers' own sign, and leave the Fermi level within 0.5 eV of the gap. At 300, 600 and 900 K it is still rising at one of those limits. At 300 and 600 K its coefficient is under 100 μV/K in size, so the carriers' own conduction of heat would leave a poor thermoelectric.", "The remaining notes are on the crystal's structure and ground state.", "The crystal lies 9 meV per atom above another structure of this formula, a measured one (COD 9008853) in space group F-43m.", "In r²SCAN+rVV10, a gap as narrow as this crystal's is often half the real one, or less."]}, "run_times": {"this_property": ["r²SCAN single point, 2 runs (4 atoms): 12 s (75 k-points) and 14 s (320 k-points) on 4 vCPUs (Intel Xeon).", "r²SCAN single point with band energies, 2 runs (4 atoms, 196 k-points): 13 s (bands at 3 k-points) and 25 s (bands at 90 k-points) on 4 vCPUs (Intel Xeon).", "r²SCAN+SOC single point with band energies, 4 runs (4 atoms, 196 k-points): from 17 s (bands at 9 k-points) to 32 s (bands at 44 k-points) on 4 vCPUs, summing to 91 s.", "BoltzTraP2, band interpolation and Boltzmann transport (4 atoms, 12 bands, 61 irreducible k-points): 11 s on 4 vCPUs (AMD EPYC).", "BoltzTraP2, band interpolation and search for valleys (4 atoms, 12 bands, 61 irreducible k-points): 9 s on 4 vCPUs (AMD EPYC).", "Together these used 12 vCPU-minutes."]}}